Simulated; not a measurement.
{"molecule": "GeFBr", "what": "The cross section and rate for the ionisation of bromofluorogermylene by electrons, with its polarisability, in the gas", "formula": "BrFGe", "about": "Each species is calculated as one molecule in vacuum, in its lowest form found. Molecules are chosen to fill series, and some have never been made.", "series": ["The ions of MFBr, in the gas", "The ions of GeBrX, in the gas", "The ions of GeFX, in the gas", "The ions of GeFₙBr, in the gas", "The ions of GeF₂₋ₙBrₙ, in the gas", "The ions of GeFBrₙ, in the gas"], "method": {"structure": "The lowest form found of the neutral, a singlet, from starts that the learned potential OrbMol-v2 proposed. It was relaxed in ωB97X-D3(BJ), in PySCF.", "cross_section": "The binary-encounter-Bethe (BEB) model of Kim and Rudd (Phys. Rev. A 50, 3954), a formula with no fitted constant, on the binding and kinetic energies of Hartree–Fock orbitals from PySCF 2.15.1. Those are in def2-TZVP. The level with the largest share (93%) of the orbital that ωB97X-D3(BJ)'s ion lacks is moved to ωB97M-V's vertical ionisation energy, as is any that lies above that, and the others keep Hartree–Fock's energies, which are often too deep. The rates depend strongly on those levels, so they're rougher than the peak. It's the total over all the ions that a collision gives, but leaves out excitation followed by autoionisation. Orbitals of like energies are listed together. Atoms beyond Ne have that basis uncontracted, and SBKJC core potentials, after Huo and Kim (Chem. Phys. Lett. 319, 576). Ionisation from those cores is left out.", "on_G₀W₀'s_levels": "The same sum, on ωB97X-D3(BJ)'s orbitals in that basis, with their binding energies from PySCF's G₀W₀ (density-fitted, by analytic continuation), and with no level moved. Each estimates a band of the photoelectron spectrum, without spin–orbit coupling, though beyond about 20 eV a real band often breaks up into satellites. Levels that DFT puts deeper than 40 eV only keep DFT's energies, and are marked so. A level's make-up is Löwdin's, in the free atoms' orbitals.", "dipole_and_polarisability": "ωB97M-V without its VV10 term, in PySCF, with all electrons in x2c-TZVPPall and diffuse functions. The polarisability is the electronic part alone, from the dipole in small static fields."}, "checks_against_measurements": ["On 13 measured peak cross sections of main-group molecules (etchants, CO2 and halides of Si, Ga, Ge and Sn), BEB on Hartree–Fock's levels is off by a mean of 1.54 Å² (20.6%), and it misses the limits that were set beforehand (20% in values, 50% in their differences, and 85% of those with the right sign). Its mean signed error is -9.8%, and its largest is 3.71 Å². Its differences between related molecules are 38% off, and 10 of the 11 that are clearly not zero have the right sign. On those 13, BEB on G₀W₀'s levels is off by 22.7%, and misses the limits too. On 7 more (alcohols, oxides of nitrogen and C2H2), which are too few to judge, the two are off by 12.5% and 20.6%, or 16.1% and 19.5% with a rough value for SiMe4.", "The rates, and the cross sections away from the peak, aren't checked.", "On 240 measured photoelectron bands up to 20 eV, of 50 small closed-shell molecules with no metal (matched in order), G₀W₀ is off by a mean of 0.24 eV (1.6%) and at most 1.0 eV, which passes the limit of 3% that was set beforehand. On 58 measured first bands of closed shells, many with heavy atoms, G₀W₀ is off by a mean of 0.15 eV (1.3%) and at most 0.5 eV, which passes the limit of 3% that was set beforehand. Radicals' aren't checked.", "On 16 measured polarisabilities (of hydrides, halides, three metallocenes and OsO4), ωB97M-V is off by a mean of 0.31 Å³ (3.6%), which passes the limit of 6% that was set beforehand, as do its trends. It had no case like this one, so this counts as unchecked."], "vertical_ionisation_energy_eV": {"ωB97M-V": 10.52, "PBE0-D3(BJ)": 10.45, "r²SCAN-D4": 10.43, "B2GP-PLYP-D3(BJ)": 10.52, "CCSD(T)": 10.61}, "Hartree–Fock_orbitals_[binding_eV,kinetic_eV,electrons]": [[10.7, 20.3, 2, "moved to the ionisation energy"], [11.6, 18.3, 4], [15.2, 34.3, 2], [17.3, 78.8, 4], [20.0, 53.5, 2], [28.1, 13.0, 2], [42.2, 103.2, 2], [714.8, 1013.4, 2]], "BEB_cross_section_Å²": {"12 eV": 0.308, "15 eV": 1.47, "20 eV": 3.3, "30 eV": 5.75, "50 eV": 7.56, "70 eV": 7.85, "100 eV": 7.54, "200 eV": 5.89, "500 eV": 3.44, "1000 eV": 2.08}, "its_peak": {"eV": 69, "Å²": 7.85}, "BEB_rate_coefficient_for_Maxwellian_electrons_m³_per_s": {"kT = 2 eV": {"value": 2.1e-16, "with_the_methods'_highest_and_lowest_ionisation_energies": [2e-16, 2.2e-16]}, "kT = 3 eV": {"value": 1.8e-15, "with_the_methods'_highest_and_lowest_ionisation_energies": [1.8e-15, 1.8e-15]}, "kT = 5 eV": {"value": 1.2e-14, "with_the_methods'_highest_and_lowest_ionisation_energies": [1.2e-14, 1.2e-14]}, "kT = 10 eV": {"value": 5.9e-14, "with_the_methods'_highest_and_lowest_ionisation_energies": [5.8e-14, 5.9e-14]}}, "on_G₀W₀'s_levels": {"G₀W₀_levels_[binding_eV,kinetic_eV,electrons,make-up]": [[10.6, 23.6, 2, "47% Br 4p, 24% Ge 4s"], [11.1, 22.0, 2, "86% Br 4p"], [11.2, 18.5, 2, "92% Br 4p"], [14.3, 50.1, 2, "48% F 2p, 24% Br 4p"], [15.0, 74.7, 4, "87% F 2p"], [18.1, 41.9, 2, "42% F 2p, 40% Ge 4s"], [24.2, 13.3, 2, "86% Br 4s"], [36.0, 103.4, 2, "89% F 2s"], [673.2, 1012.9, 2, "100% F 1s", "DFT's"]], "BEB_cross_section_Å²": {"12 eV": 0.412, "15 eV": 1.62, "20 eV": 3.67, "30 eV": 6.31, "50 eV": 8.26, "70 eV": 8.57, "100 eV": 8.23, "200 eV": 6.43, "500 eV": 3.75, "1000 eV": 2.27}, "its_peak": {"eV": 69, "Å²": 8.58}, "BEB_rate_coefficient_for_Maxwellian_electrons_m³_per_s": {"kT = 2 eV": 2.4e-16, "kT = 3 eV": 2e-15, "kT = 5 eV": 1.3e-14, "kT = 10 eV": 6.4e-14}, "agreement": "Its first level, at 10.57 eV, is within 1% of ωB97M-V's vertical ionisation energy without its spin–orbit shift. Its peak is 9% above that on Hartree–Fock's levels, and its rate at kT = 3 eV is 12% above theirs."}, "in_ωB97M-V": {"dipole_moment_D": 2.43, "mean_polarisability_Å³": 7.97}, "atoms_in_ωB97X-D3(BJ)_Å": "Ge 0.000 0.000 0.000; F 1.072 0.175 -1.372; Br 1.343 -1.383 1.300", "run_times": ["ωB97X-D3(BJ) relaxations of a neutral species, with its vibrations, and its single points in four functionals and with spin–orbit coupling, and its ions at that structure, its Hartree–Fock orbitals and its dipole in small fields, in PySCF (3 atoms): 198 s on 4 vCPUs (Intel Xeon).", "ωB97X-D3(BJ) single points of a neutral and its cation, with the neutral's Hartree–Fock orbitals and G0W0 levels, in PySCF (3 atoms): 24 s on 4 vCPUs (Intel Xeon)."]}